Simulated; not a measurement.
{"formula": "Mg12Zn2In5", "space_group": "C2/m", "property": "Bader charges", "method": {"name": "r²SCAN, with Bader's analysis of the density", "program": "our DFT code", "known_error": "In our tests on over 100 crystals, our DFT code's and VASP's mean charges of an element differed by 0.01 e in the median, and by about 0.3 e at most, in perchlorates, where our DFT code's match a calculation with all the electrons."}, "notes": ["Sites are numbered by element in the order of the structure's list, and are given only where an element's atoms differ by 0.05 e or more.", "A Bader charge is not an oxidation state: in a salt it's usually smaller, and in an alloy it also counts how the atoms share the space.", "Our own script averages the atoms' charges, and gives any maximum of the density on a bond between two like atoms of a non-metal or metalloid to those atoms.", "Electrons between the atoms, as in an electride, count as an atom's unless the density has a maximum there."], "values": {"mean_charges_e": {"Mg": 1.27, "Zn": -2.55, "In": -2.02}, "charges_of_unlike_sites_e": {"Mg1": 1.33, "Mg2": 1.05, "Mg3": 1.28, "Mg4": 1.33, "In1": -2.08, "In2": -2.33, "In3": -1.69}, "mean_basin_volumes_Å3": {"Mg": 9.9, "Zn": 40.9, "In": 44.5}}, "structure": {"cell": {"a": 12.596, "b": 8.909, "c": 7.544, "beta": 90.89}, "sites": [["Mg", "4i", 0.0965, 0, 0.1137], ["Mg", "4i", 0.4461, 0, 0.2728], ["Mg", "8j", 0.1104, 0.2844, 0.3733], ["Mg", "8j", 0.1497, 0.1853, 0.7673], ["Zn", "4g", 0, 0.2845, 0], ["In", "2c", 0, 0, 0.5], ["In", "4i", 0.2398, 0, 0.43], ["In", "4i", 0.3287, 0, 0.9282]], "relaxed_in": "r²SCAN", "starting_structure": "a calculated one from the Alexandria database"}, "ground_state": {"method": "r²SCAN", "program": "our DFT code", "energy_above_hull_meV_per_atom": 85, "magnetic_order": "none"}, "run_times": {"this_property": ["Our DFT code, r²SCAN single point with Bader charges (19 atoms, 240 k-points): 48 s on 16 vCPUs (Intel Xeon)."]}}